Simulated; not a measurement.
{"formula": "SiP2O7", "space_group": "P-1", "property": "refractive index and optical absorption", "method": {"name": "r²SCAN by independent particles, moved to HSE06's gap, without excitons, local fields, phonons or spin–orbit coupling", "program": "dft", "known_error": "In our tests on 54 crystals with direct gaps over 1.2 eV, it missed the refractive index measured below the gap by 3% on average, while Abbe numbers were about a quarter too high, and absorption near the edge was often only half the measured."}, "notes": ["The onsets share the error of HSE06's gap. In our tests on 19 crystals other than halides to which it gave over 6 eV, HSE06 missed the measured gap, mostly an edge of absorption, by 0.65 eV on average, and was usually too narrow.", "The remaining notes are on the crystal's structure and ground state.", "The gap in r²SCAN is typically 20 to 30% too narrow, by our tests."], "values": {"refractive_index_at_long_wavelengths": 1.6, "electronic_permittivity": 2.56, "refractive_index_at_589_nm": 1.61, "refractive_index_at_589_nm_by_polarisation": {"at 42° from b": 1.6, "at 29° from c": 1.61, "at 30° from a": 1.62}, "birefringence_at_long_wavelengths": 0.014, "birefringence_at_589_nm": 0.015, "abbe_number": 96, "onset_of_direct_absorption_at_1_per_μm_eV": 9.2, "onset_above_band_gap_eV": 1.18, "onset_of_direct_absorption_at_10_per_μm_eV": 9.67, "direct_absorption_at_589_nm_per_μm": 0, "efficiency_of_an_ideal_solar_cell_0.5_μm_thick_by_direct_absorption_percent": 0.0}, "structure": {"cell": {"a": 4.571, "b": 6.609, "c": 7.523, "alpha": 91.23, "beta": 93.47, "gamma": 104.04}, "sites": [["Si", "1a", 0, 0, 0], ["Si", "1h", 0.5, 0.5, 0.5], ["P", "2i", 0.0093, 0.6367, 0.26], ["P", "2i", 0.3906, 0.7569, 0.8114], ["O", "2i", 0.11, 0.8296, 0.1542], ["O", "2i", 0.1745, 0.3358, 0.5841], ["O", "2i", 0.1933, 0.9088, 0.8286], ["O", "2i", 0.2062, 0.535, 0.8732], ["O", "2i", 0.2821, 0.5547, 0.3141], ["O", "2i", 0.3283, 0.1929, 0.0639], ["O", "2i", 0.4467, 0.7241, 0.6169]], "relaxed_in": "r²SCAN", "starting_structure": "a guess, made by putting other elements into another crystal's structure, and relaxing or resizing it with learned potentials"}, "ground_state": {"method": "r²SCAN", "program": "dft", "energy_above_hull_meV_per_atom": 0, "magnetic_order": "none"}, "notes_on_the_results": {"notes": ["Every transition is moved up by 1.20 eV, which makes the least direct gap 8.07 eV, as in HSE06. The band gap in HSE06 is 8.03 eV, and without phonons nothing is absorbed between the two.", "The transition across r²SCAN's least direct gap, at Γ, is forbidden or nearly so: its Kane energy 2|p|²/m is under 0.01 eV. The first transition at that point whose mean Kane energy is 1 eV or more lies 1.55 eV higher.", "Direct absorption that is under 1 per μm, but can still matter in a thick piece, begins at the least direct gap of 8.07 eV.", "Some polarisation reaches 1 per μm at 9.08 eV, and at 9.41 eV all of them do, a spread of 0.34 eV. The first polarisation lies at 32° from a and the last at 44° from b, 81° apart.", "Up to 15 eV, the mean ε₂, smoothed by 0.1 eV, has a peak of 3.2 at 12.3 eV."]}, "run_times": {"this_property": ["HSE06 single point with band energies (20 atoms, 24 k-points, bands at 4 k-points): 11 s on 16 vCPUs (AMD EPYC).", "r²SCAN single point with independent-particle optics (20 atoms, 72 k-points, 115 bands, k·p interpolation between the k-points): 26 s on 16 vCPUs (AMD EPYC).", "r²SCAN single point with independent-particle optics (20 atoms, 72 k-points, 1 k-point for the optics, 40 empty bands): 10 s on 16 vCPUs (AMD EPYC).", "Together these used 13 vCPU-minutes."]}}